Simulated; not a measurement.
{"formula": "PbReO4Cl", "space_group": "Pmn2_1", "property": "Pockels effect", "method": {"name": "r²SCAN perturbation theory for χ⁽²⁾, the Raman tensors, the Born charges and the vibrations at Γ, in a clamped cell at 0 K and at low optical frequency", "program": "The DFT code, with our own scripts for combining those by Veithen, Gonze and Ghosez's formula", "known_error": "In our tests on ten bulk crystals with gaps over 1.5 eV in r²SCAN, a main entry was typically 16% from the measured one and 0.6 to 1.3 times it, but three or four times off against films of AlN and GaN, and other entries were rougher."}, "notes": ["r is in Voigt's notation, with x, y and z along a, b and c. Symmetry gives the entries that aren't listed, and all change sign in the inverted crystal.", "Each largest value is over all polarisations of the light and directions of the field. The field's sense, which isn't given, is the one that makes r positive, and its parts' signs follow that.", "A field E changes the refractive index n by −n³rE/2.", "Where a cation has a lone pair, as Pb, Bi and Sn can, r²SCAN can greatly overstate the polar distortion, as it did in PbTiO₃ and Sn₂P₂S₆.", "The values leave out spin–orbit coupling.", "The remaining notes are on the crystal's structure and ground state.", "The gap in r²SCAN is typically 20 to 30% too narrow, by our tests.", "With spin–orbit coupling a gap in r²SCAN is usually too narrow, so it needn't be nearer the real one than the gap without."], "structure": {"cell": {"a": 5.718, "b": 9.446, "c": 4.516}, "sites": [["Pb", "2a", 0, 0.1774, 0], ["Re", "2a", 0, 0.6301, 0.0079], ["O", "2a", 0, 0.4559, 0.8926], ["O", "2a", 0, 0.6291, 0.3868], ["O", "4b", 0.2483, 0.2807, 0.3981], ["Cl", "2a", 0, 0.9632, 0.4337]], "relaxed_in": "r²SCAN", "starting_structure": "a measured one from the Crystallography Open Database"}, "values": {"largest_r_pm_per_V": 10.9, "largest_n3r_pm_per_V": 89.3, "largest_n3r_over_the_permittivity_along_the_field_pm_per_V": 4.06, "of_the_largest_r": {"light_polarised": "at θ = 42° from z and φ = 0° from x", "field": "at θ = 67° from z and φ = 0° from x", "electrons_part_pm_per_V": 0.65, "ions_part_pm_per_V": 10.3, "clamped_permittivity_along_the_field": 31.7, "vibrations_that_give_most": [{"frequency_cm-1": 50, "part_pm_per_V": 8.09, "kinetic_energy": "54% on Pb, 21% on Cl and 17% on Re"}]}, "of_the_largest_n3r_over_the_permittivity": {"light_polarised": "at θ = 29° from z and φ = 0° from x", "field": "at θ = 18° from z and φ = 0° from x", "refractive_index": 1.996, "r_pm_per_V": 7.71, "electrons_part_pm_per_V": 0.35, "ions_part_pm_per_V": 7.37, "clamped_permittivity_along_the_field": 15.1, "vibrations_that_give_most": [{"frequency_cm-1": 50, "part_pm_per_V": 2.3, "kinetic_energy": "54% on Pb, 21% on Cl and 17% on Re"}, {"frequency_cm-1": 88, "part_pm_per_V": 2.12, "kinetic_energy": "59% on Pb and 36% on Cl"}]}, "r_pm_per_V": {"r51": 10.1, "r33": 6.55, "r42": 2.68, "r23": 2.37, "r13": 1.47}, "electrons_parts_pm_per_V": {"r51": 0.58, "r33": 0.1, "r42": 0.18, "r23": 0.17, "r13": 0.54}, "ions_parts_pm_per_V": {"r51": 9.51, "r33": 6.45, "r42": 2.5, "r23": 2.2, "r13": 0.93}, "refractive_indices_for_light_polarised": {"along a": 2.063, "along b": 2.036, "along c": 1.976}}, "ground_state": {"method": "r²SCAN", "program": "dft", "energy_above_hull_meV_per_atom": 0, "magnetic_order": "none"}, "notes_on_the_results": {"notes": ["The electrons' response keeps r²SCAN's own gap, which is about 3.8 eV on its k-mesh, though a mesh can miss the band edges. The cell is clamped, as above its acoustic resonances, so the part that a piezoelectric strain adds is left out.", "The product n³r is largest for about the same light and field as r."]}, "run_times": {"this_property": ["r²SCAN DFPT Raman tensors and χ⁽²⁾ with their ground state (14 atoms, 24 k-points, further k-points of its own for the field's response): 49 s on 16 vCPUs (AMD EPYC).", "r²SCAN DFPT Γ-point phonons, permittivity and Born charges with their ground state (14 atoms, 40 k-points, further k-points of its own for the field's response): 72 s on 16 vCPUs (Intel Xeon).", "r²SCAN DFPT Γ-point phonons with their ground state (14 atoms, 144 k-points): 81 s on 16 vCPUs (Intel Xeon).", "Together these used 54 vCPU-minutes."]}}